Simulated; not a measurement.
{"formula": "Y3Co2Au", "space_group": "P4/mmm", "property": "electric field gradients and quadrupole couplings", "method": {"name": "r²SCAN", "program": "dft", "known_error": "These runs use the DFT code's usual PAW data, as the ground state did."}, "notes": ["The gradients are for atoms at rest. Vzz is the tensor's principal value of largest size. A coupling is the size of eQVzz/h, for the isotope's tabulated quadrupole moment Q (Stone, IAEA, INDC(NDS)-0833, 2021). A site's number counts its element's sites in the structure's order.", "Spin–orbit coupling is left out, which can move the gradients at and beside Au. In our tests it moved some heavy elements' by next to nothing, and Bi's in Bi₂Se₃ by over half.", "The gradients are those of the magnetic state, whose order, uneven filling of the orbitals or slight distortion can give a site a gradient or an asymmetry that the structure's symmetry forbids. Where it makes a site's atoms differ, the largest is given. An NQR line leaves out the hyperfine field of that order, which would split it.", "The remaining notes are on the crystal's structure and ground state.", "r²SCAN puts the magnetic metals Cr, Fe and Co too low in energy beside many of their compounds, so one that has been made can seem unstable, most of all where that element is among its competing phases.", "r²SCAN can give a metal moments that are too large, or that the real one lacks, and can choose the wrong order."], "caution": "Some of these results are doubtful; see the notes after them.", "values": {"sites": {"Y1": {"Vzz_1e21_V_per_m2": null}, "Y2": {"Vzz_1e21_V_per_m2": 0.69, "asymmetry": 0.0}, "Co": {"Vzz_1e21_V_per_m2": 0.96, "asymmetry": 0.0, "isotope": "59Co", "quadrupole_coupling_size_MHz": 9.77, "highest_NQR_line_MHz": 2.09}, "Au": {"Vzz_1e21_V_per_m2": -20.4, "asymmetry": 0.0, "Vzz_axis": "along c", "isotope": "197Au", "quadrupole_coupling_size_MHz": 270, "highest_NQR_line_MHz": 135}}}, "structure": {"cell": {"a": 3.443, "c": 10.491}, "sites": [["Y", "1a", 0, 0, 0], ["Y", "2g", 0, 0, 0.3191], ["Co", "2h", 0.5, 0.5, 0.1649], ["Au", "1d", 0.5, 0.5, 0.5]], "relaxed_in": "r²SCAN", "starting_structure": "a calculated one from the Alexandria database"}, "ground_state": {"method": "r²SCAN", "program": "dft", "energy_above_hull_meV_per_atom": 41, "magnetic_order": "antiferromagnetic"}, "notes_on_the_results": {"notes": ["In 10²¹ V/m², Vzz comes out as +0.07 (asymmetry 0.00) at Y1. That isn't given as a value, since it changes much with the k-points.", "At Au, a coarser mesh of k-points changes the gradient by 6%.", "By Löwdin's projections in the DFT code, Au's d orbitals hold 9.60 electrons, and dxy + dx²−y² − (dxz + dyz)/2 − dz² is +0.02, with z along the axis of Vzz. These counts move charge from anions to cations, so they compare only between sites with like neighbours, and to about 0.03 electron. A positive imbalance makes Vzz more positive, but uneven p orbitals, which aren't counted, often outweigh it.", "The gradient at Au is less sure than the known error says. Those of linear gold(I) were 11 to 38% too small, and those of square-planar gold(III) up to 1.9 mm/s off, most of all where the measured one is near zero.", "At Y2 and Co, a coarser mesh of k-points may change the gradient by up to a quarter, or by 0.04 × 10²¹ V/m² where it is small."]}, "run_times": {"this_property": ["r²SCAN single point with electric field gradients (12 atoms, 784 k-points, spin-polarised): 6.1 min on 4 vCPUs (Intel Xeon).", "r²SCAN single point with electric field gradients on a coarser k-mesh as a check (12 atoms, 392 k-points, spin-polarised): 3.0 min on 4 vCPUs (Intel Xeon).", "r²SCAN single point (12 atoms, 392 k-points, spin-polarised): 28 s on 16 vCPUs (AMD EPYC).", "Together these used 44 vCPU-minutes."]}}